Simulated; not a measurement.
{"material": "amorphous Sc₀.₈La₀.₂O₁.₅ on GaN", "family": "amorphous insulators on GaN and silicon carbide", "design": {"channel": "GaN", "host": "Sc", "guest": "La", "share": 0.2, "nitrogen": 0}, "what": "one periodic stack of amorphous Sc₀.₈La₀.₂O₁.₅ and GaN(0001), with two interfaces", "formula": "Ga120La9Sc35H18N120O75", "method": "Quenched from the melt with the learned potential PET-MAD, and partly relaxed in r²SCAN with the channel's inner planes held. The barriers use this stack's line-up, HSE06 edges for the channel, and dielectric-dependent PBE0 edges for the vibrating glass. The channel is two mirrored halves, whose backs are capped with hydrogen and face each other across a gap.", "check_against_measurements": {"summary": "Barriers for holes were compared with 18 photoemission values from three groups, mostly of simple oxides on GaN. A change of insulator within one group's values was 0.63 eV off, against 1.03 eV for predicting no change, but among the metal oxides alone it was hardly better than predicting no change. Barriers for electrons failed the same check (1.6 eV off, no better than no change), and oxynitrides, the interface's own dipole and the other properties are unchecked.", "properties": {"barrier for holes": {"bar": "missed, with an error in a change of 0.63 eV, where 0.5 was allowed and predicting no change gives 1.03", "least_change_taken_as_resolved": "0.65 eV"}}, "failed": {"barrier for electrons": "an error in a change of 1.63 eV, against a bar of 0.50 and 1.60 for predicting no change"}}, "known_limit": "Against 12 measured cases on GaN and SiC, ten of this method's conduction edges were within about 0.8 eV, as often high as low. MgO's was about 3 eV too low, and that of an oxide of Al and Ti 1.5 eV too high. So a change in the barrier for electrons between insulators was no better than predicting none.", "caveats": ["By our own rule, a cell is partly crystallised if its cations' strongest Bragg peak is over half a perfect crystal's. Glassy ones have 0.15 to 0.4 of it, and some lie between.", "The hybrid's gaps of these glasses can miss those of real films by about 2 eV either way. Silica's is 9.9 eV against a measured 8.9 (Afanas'ev and Stesmans, 2000), and MgO's barriers on GaN are 2.3 eV for holes and 0.1 for electrons, against a measured 1.2 and 2.8 (Supardan and colleagues, 2019)."], "quench_ps": 13.8, "partly_crystallised": false, "strongest_bragg_peak_of_the_cations": 0.304, "barriers_ev": {"electrons": 1.605, "holes": 1.071}, "r2scan_gap_at_one_k_point_ev": 2.068, "largest_force_left_ev_angstrom": 0.137, "structure_from_learned_potential": {"lattice_angstrom": [[9.567, 5.524, 0.0], [-9.567, 5.524, 0.0], [0.0, 0.0, 46.285]], "sites_fractional": [["Ga", 0.0051, 0.4957, 0.61], ["Ga", 0.1658, 0.8284, 0.6084], ["Ga", 0.0017, 0.9954, 0.6045], ["Ga", 0.1657, 0.3262, 0.6049], ["Ga", 0.3368, 0.6694, 0.6057], ["Ga", 0.3333, 0.1621, 0.6071], ["Ga", 0.4964, 0.4962, 0.6067], ["Ga", 0.6663, 0.8326, 0.6039], ["Ga", 0.5003, 0.9991, 0.6066], ["Ga", 0.6704, 0.332, 0.6077], ["Ga", 0.834, 0.6646, 0.6058], ["Ga", 0.8324, 0.1626, 0.6039], ["N", 0.1663, 0.6632, 0.5935], ["N", 0.3315, 0.9957, 0.593], ["N", 0.1688, 0.1621, 0.5916], ["N", 0.332, 0.4985, 0.5926], ["N", 0.5015, 0.8344, 0.5915], ["N", 0.5008, 0.3307, 0.5938], ["N", 0.6646, 0.663, 0.5924], ["N", 0.8349, 0.9961, 0.5912], ["N", 0.6651, 0.1649, 0.5922], ["N", 0.8384, 0.4982, 0.5939], ["N", 0.0016, 0.829, 0.5922], ["N", 0.0009, 0.3309, 0.5924], ["Ga", 0.1658, 0.666, 0.551], ["Ga", 0.3326, 0.9991, 0.5507], ["Ga", 0.1674, 0.1662, 0.5497], ["Ga", 0.3335, 0.5001, 0.5502], ["Ga", 0.4999, 0.8338, 0.5496], ["Ga", 0.5003, 0.3328, 0.5508], ["Ga", 0.6664, 0.6658, 0.5501], ["Ga", 0.8338, 0.9996, 0.5493], ["Ga", 0.6658, 0.1665, 0.5501], ["Ga", 0.8346, 0.4993, 0.5511], ["Ga", 0.0008, 0.8325, 0.5502], ["Ga", 0.0005, 0.3342, 0.5502], ["N", 0.0, 0.5, 0.5363], ["N", 0.1667, 0.8333, 0.5363], ["N", 0.0, 0.0, 0.5363], ["N", 0.1667, 0.3333, 0.5363], ["N", 0.3333, 0.6667, 0.5363], ["N", 0.3333, 0.1667, 0.5363], ["N", 0.5, 0.5, 0.5363], ["N", 0.6667, 0.8333, 0.5363], ["N", 0.5, 0.0, 0.5363], ["N", 0.6667, 0.3333, 0.5363], ["N", 0.8333, 0.6667, 0.5363], ["N", 0.8333, 0.1667, 0.5363], ["Ga", 0.0, 0.5, 0.494], ["Ga", 0.1667, 0.8333, 0.494], ["Ga", 0.0, 0.0, 0.494], ["Ga", 0.1667, 0.3333, 0.494], ["Ga", 0.3333, 0.6667, 0.494], ["Ga", 0.3333, 0.1667, 0.494], ["Ga", 0.5, 0.5, 0.494], ["Ga", 0.6667, 0.8333, 0.494], ["Ga", 0.5, 0.0, 0.494], ["Ga", 0.6667, 0.3333, 0.494], ["Ga", 0.8333, 0.6667, 0.494], ["Ga", 0.8333, 0.1667, 0.494], ["N", 0.1667, 0.6667, 0.4801], ["N", 0.3333, 1.0, 0.4801], ["N", 0.1667, 0.1667, 0.4801], ["N", 0.3333, 0.5, 0.4801], ["N", 0.5, 0.8333, 0.4801], ["N", 0.5, 0.3333, 0.4801], ["N", 0.6667, 0.6667, 0.4801], ["N", 0.8333, 1.0, 0.4801], ["N", 0.6667, 0.1667, 0.4801], ["N", 0.8333, 0.5, 0.4801], ["N", 0.0, 0.8333, 0.4801], ["N", 1.0, 0.3333, 0.4801], ["Ga", 0.1667, 0.6667, 0.4379], ["Ga", 0.3333, 1.0, 0.4379], ["Ga", 0.1667, 0.1667, 0.4379], ["Ga", 0.3333, 0.5, 0.4379], ["Ga", 0.5, 0.8333, 0.4379], ["Ga", 0.5, 0.3333, 0.4379], ["Ga", 0.6667, 0.6667, 0.4379], ["Ga", 0.8333, 1.0, 0.4379], ["Ga", 0.6667, 0.1667, 0.4379], ["Ga", 0.8333, 0.5, 0.4379], ["Ga", 0.0, 0.8333, 0.4379], ["Ga", 1.0, 0.3333, 0.4379], ["N", 0.0, 0.5, 0.424], ["N", 0.1667, 0.8333, 0.424], ["N", 0.0, 0.0, 0.424], ["N", 0.1667, 0.3333, 0.424], ["N", 0.3333, 0.6667, 0.424], ["N", 0.3333, 0.1667, 0.424], ["N", 0.5, 0.5, 0.424], ["N", 0.6667, 0.8333, 0.424], ["N", 0.5, 0.0, 0.424], ["N", 0.6667, 0.3333, 0.424], ["N", 0.8333, 0.6667, 0.424], ["N", 0.8333, 0.1667, 0.424], ["Ga", 0.0, 0.5, 0.3817], ["Ga", 0.1667, 0.8333, 0.3817], ["Ga", 0.0, 0.0, 0.3817], ["Ga", 0.1667, 0.3333, 0.3817], ["Ga", 0.3333, 0.6667, 0.3817], ["Ga", 0.3333, 0.1667, 0.3817], ["Ga", 0.5, 0.5, 0.3817], ["Ga", 0.6667, 0.8333, 0.3817], ["Ga", 0.5, 0.0, 0.3817], ["Ga", 0.6667, 0.3333, 0.3817], ["Ga", 0.8333, 0.6667, 0.3817], ["Ga", 0.8333, 0.1667, 0.3817], ["N", 0.1667, 0.6667, 0.3679], ["N", 0.3333, 1.0, 0.3679], ["N", 0.1667, 0.1667, 0.3679], ["N", 0.3333, 0.5, 0.3679], ["N", 0.5, 0.8333, 0.3679], ["N", 0.5, 0.3333, 0.3679], ["N", 0.6667, 0.6667, 0.3679], ["N", 0.8333, 1.0, 0.3679], ["N", 0.6667, 0.1667, 0.3679], ["N", 0.8333, 0.5, 0.3679], ["N", 0.0, 0.8333, 0.3679], ["N", 1.0, 0.3333, 0.3679], ["H", 0.3333, 1.0, 0.3459], ["H", 0.1667, 0.1667, 0.3459], ["H", 0.3333, 0.5, 0.3459], ["H", 0.5, 0.8333, 0.3459], ["H", 0.6667, 0.6667, 0.3459], ["H", 0.6667, 0.1667, 0.3459], ["H", 0.8333, 0.5, 0.3459], ["H", 0.0, 0.8333, 0.3459], ["H", 1.0, 0.3333, 0.3459], ["Ga", 0.0062, 0.504, 0.9985], ["Ga", 0.1664, 0.8344, 0.0039], ["Ga", 0.0025, 0.0017, 0.0021], ["Ga", 0.1725, 0.3362, 0.0009], ["Ga", 0.3356, 0.6709, 0.9996], ["Ga", 0.3428, 0.1719, 0.0003], ["Ga", 0.5007, 0.5065, 0.9983], ["Ga", 0.6664, 0.8397, 0.9988], ["Ga", 0.4986, 1.0, 0.9978], ["Ga", 0.6698, 0.336, 0.0073], ["Ga", 0.8337, 0.6717, 0.0023], ["Ga", 0.8408, 0.1698, 0.9953], ["N", 0.1681, 0.6668, 0.0147], ["N", 0.3379, 0.0034, 0.0146], ["N", 0.1744, 0.1699, 0.0146], ["N", 0.3362, 0.5047, 0.0139], ["N", 0.5007, 0.8376, 0.0137], ["N", 0.5049, 0.3416, 0.0138], ["N", 0.6652, 0.6717, 0.014], ["N", 0.8343, 0.0046, 0.013], ["N", 0.6714, 0.1679, 0.0116], ["N", 0.8379, 0.5027, 0.014], ["N", 0.9989, 0.8346, 0.016], ["N", 0.0017, 0.3352, 0.0125], ["Ga", 0.1672, 0.6659, 0.0564], ["Ga", 0.3349, 0.0008, 0.0564], ["Ga", 0.1678, 0.1672, 0.0564], ["Ga", 0.3339, 0.501, 0.0559], ["Ga", 0.5, 0.8335, 0.0556], ["Ga", 0.4988, 0.3348, 0.0568], ["Ga", 0.6655, 0.6675, 0.0559], ["Ga", 0.8328, 0.0005, 0.0555], ["Ga", 0.6675, 0.1641, 0.0558], ["Ga", 0.8362, 0.502, 0.0569], ["Ga", 0.9998, 0.8339, 0.0573], ["Ga", 0.9996, 0.3331, 0.0551], ["N", 0.0, 0.5, 0.0699], ["N", 0.1667, 0.8333, 0.0699], ["N", 0.0, 0.0, 0.0699], ["N", 0.1667, 0.3333, 0.0699], ["N", 0.3333, 0.6667, 0.0699], ["N", 0.3333, 0.1667, 0.0699], ["N", 0.5, 0.5, 0.0699], ["N", 0.6667, 0.8333, 0.0699], ["N", 0.5, 0.0, 0.0699], ["N", 0.6667, 0.3333, 0.0699], ["N", 0.8333, 0.6667, 0.0699], ["N", 0.8333, 0.1667, 0.0699], ["Ga", 0.0, 0.5, 0.1122], ["Ga", 0.1667, 0.8333, 0.1122], ["Ga", 0.0, 0.0, 0.1122], ["Ga", 0.1667, 0.3333, 0.1122], ["Ga", 0.3333, 0.6667, 0.1122], ["Ga", 0.3333, 0.1667, 0.1122], ["Ga", 0.5, 0.5, 0.1122], ["Ga", 0.6667, 0.8333, 0.1122], ["Ga", 0.5, 0.0, 0.1122], ["Ga", 0.6667, 0.3333, 0.1122], ["Ga", 0.8333, 0.6667, 0.1122], ["Ga", 0.8333, 0.1667, 0.1122], ["N", 0.1667, 0.6667, 0.1261], ["N", 0.3333, 1.0, 0.1261], ["N", 0.1667, 0.1667, 0.1261], ["N", 0.3333, 0.5, 0.1261], ["N", 0.5, 0.8333, 0.1261], ["N", 0.5, 0.3333, 0.1261], ["N", 0.6667, 0.6667, 0.1261], ["N", 0.8333, 1.0, 0.1261], ["N", 0.6667, 0.1667, 0.1261], ["N", 0.8333, 0.5, 0.1261], ["N", 0.0, 0.8333, 0.1261], ["N", 1.0, 0.3333, 0.1261], ["Ga", 0.1667, 0.6667, 0.1683], ["Ga", 0.3333, 1.0, 0.1683], ["Ga", 0.1667, 0.1667, 0.1683], ["Ga", 0.3333, 0.5, 0.1683], ["Ga", 0.5, 0.8333, 0.1683], ["Ga", 0.5, 0.3333, 0.1683], ["Ga", 0.6667, 0.6667, 0.1683], ["Ga", 0.8333, 1.0, 0.1683], ["Ga", 0.6667, 0.1667, 0.1683], ["Ga", 0.8333, 0.5, 0.1683], ["Ga", 0.0, 0.8333, 0.1683], ["Ga", 1.0, 0.3333, 0.1683], ["N", 0.0, 0.5, 0.1822], ["N", 0.1667, 0.8333, 0.1822], ["N", 0.0, 0.0, 0.1822], ["N", 0.1667, 0.3333, 0.1822], ["N", 0.3333, 0.6667, 0.1822], ["N", 0.3333, 0.1667, 0.1822], ["N", 0.5, 0.5, 0.1822], ["N", 0.6667, 0.8333, 0.1822], ["N", 0.5, 0.0, 0.1822], ["N", 0.6667, 0.3333, 0.1822], ["N", 0.8333, 0.6667, 0.1822], ["N", 0.8333, 0.1667, 0.1822], ["Ga", 0.0, 0.5, 0.2245], ["Ga", 0.1667, 0.8333, 0.2245], ["Ga", 0.0, 0.0, 0.2245], ["Ga", 0.1667, 0.3333, 0.2245], ["Ga", 0.3333, 0.6667, 0.2245], ["Ga", 0.3333, 0.1667, 0.2245], ["Ga", 0.5, 0.5, 0.2245], ["Ga", 0.6667, 0.8333, 0.2245], ["Ga", 0.5, 0.0, 0.2245], ["Ga", 0.6667, 0.3333, 0.2245], ["Ga", 0.8333, 0.6667, 0.2245], ["Ga", 0.8333, 0.1667, 0.2245], ["N", 0.1667, 0.6667, 0.2383], ["N", 0.3333, 1.0, 0.2383], ["N", 0.1667, 0.1667, 0.2383], ["N", 0.3333, 0.5, 0.2383], ["N", 0.5, 0.8333, 0.2383], ["N", 0.5, 0.3333, 0.2383], ["N", 0.6667, 0.6667, 0.2383], ["N", 0.8333, 1.0, 0.2383], ["N", 0.6667, 0.1667, 0.2383], ["N", 0.8333, 0.5, 0.2383], ["N", 0.0, 0.8333, 0.2383], ["N", 1.0, 0.3333, 0.2383], ["H", 0.3333, 1.0, 0.2603], ["H", 0.1667, 0.1667, 0.2603], ["H", 0.3333, 0.5, 0.2603], ["H", 0.5, 0.8333, 0.2603], ["H", 0.6667, 0.6667, 0.2603], ["H", 0.6667, 0.1667, 0.2603], ["H", 0.8333, 0.5, 0.2603], ["H", 0.0, 0.8333, 0.2603], ["H", 1.0, 0.3333, 0.2603], ["O", 0.0238, 0.4763, 0.65], ["Sc", 0.6842, 0.7192, 0.7265], ["O", 0.4719, 0.2153, 0.8859], ["O", 0.0108, 0.6541, 0.9096], ["O", 0.6248, 0.1895, 0.7606], ["O", 0.2733, 0.1825, 0.8474], ["O", 0.5634, 0.3742, 0.8053], ["O", 0.233, 0.4893, 0.7262], ["O", 0.7015, 0.0514, 0.7063], ["O", 0.9511, 0.2415, 0.7563], ["O", 0.8247, 0.6769, 0.6455], ["O", 0.7651, 0.5201, 0.8531], ["O", 0.1982, 0.8838, 0.8585], ["Sc", 0.5007, 0.1354, 0.9269], ["Sc", 0.2861, 0.7566, 0.8627], ["Sc", 0.1641, 0.9946, 0.8233], ["O", 0.473, 0.1316, 0.6992], ["O", 0.179, 0.309, 0.6444], ["Sc", 0.8736, 0.0656, 0.7283], ["O", 0.2916, 0.264, 0.7641], ["O", 0.1868, 0.3356, 0.9614], ["Sc", 0.0463, 0.1782, 0.9394], ["O", 0.6971, 0.979, 0.8144], ["O", 0.5292, 0.6906, 0.9104], ["Sc", 0.1561, 0.1488, 0.6691], ["Sc", 0.6036, 0.8097, 0.7858], ["Sc", 0.3856, 0.4273, 0.7376], ["Sc", 0.5235, 0.0338, 0.7293], ["O", 0.6833, 0.3313, 0.6476], ["O", 0.2836, 0.5559, 0.8596], ["O", 0.8405, 0.6924, 0.7461], ["Sc", 0.6283, 0.4313, 0.8856], ["La", 0.7851, 0.2464, 0.7943], ["O", 0.1524, 0.1117, 0.9116], ["La", 0.5199, 0.3377, 0.6789], ["O", 0.6971, 0.5672, 0.6984], ["O", 0.04, 0.0417, 0.7472], ["Sc", 0.3736, 0.705, 0.7332], ["O", 0.0725, 0.315, 0.9052], ["Sc", 0.3285, 0.9821, 0.6707], ["O", 0.8694, 0.1787, 0.955], ["Sc", 0.2898, 0.5611, 0.817], ["O", 0.7257, 0.7685, 0.8593], ["La", 0.3048, 0.5066, 0.9253], ["O", 0.195, 0.6762, 0.7548], ["O", 0.9875, 0.1543, 0.6917], ["Sc", 0.4672, 0.2266, 0.7723], ["Sc", 0.2271, 0.0952, 0.7296], ["O", 0.0161, 0.9695, 0.8574], ["Sc", 0.7704, 0.4923, 0.74], ["O", 0.3053, 0.7238, 0.9072], ["Sc", 0.5182, 0.6743, 0.8655], ["Sc", 0.845, 0.9995, 0.6649], ["O", 0.8831, 0.4558, 0.7707], ["Sc", 0.6439, 0.0326, 0.8546], ["O", 0.5002, 0.6439, 0.8167], ["O", 0.8136, 0.8486, 0.695], ["O", 0.5003, 0.6323, 0.7539], ["O", 0.0078, 0.5274, 0.9588], ["La", 0.831, 0.2942, 0.6759], ["O", 0.6516, 0.8388, 0.9588], ["O", 0.4872, 0.8425, 0.8611], ["O", 0.6647, 0.8394, 0.6451], ["Sc", 0.4792, 0.2314, 0.837], ["Sc", 0.5101, 0.8574, 0.93], ["O", 0.7812, 0.767, 0.8043], ["La", 0.2359, 0.4928, 0.6724], ["O", 0.4838, 0.9837, 0.6465], ["O", 0.4949, 0.5189, 0.9586], ["O", 0.358, 0.6849, 0.6456], ["O", 0.34, 0.0294, 0.751], ["O", 0.2979, 0.2814, 0.7031], ["Sc", 0.931, 0.8587, 0.773], ["O", 0.4729, 0.8673, 0.7627], ["O", 0.2707, 0.729, 0.8166], ["Sc", 0.6563, 0.6677, 0.6652], ["O", 0.376, 0.1673, 0.961], ["Sc", 0.2576, 0.0626, 0.8831], ["O", 0.0012, 0.9967, 0.6448], ["O", 0.8539, 0.1166, 0.8632], ["O", 0.3712, 0.08, 0.808], ["O", 0.6431, 0.1959, 0.8392], ["Sc", 0.5042, 0.8401, 0.6697], ["La", 0.8326, 0.2418, 0.9082], ["Sc", 0.1954, 0.0169, 0.9456], ["O", 0.6127, 0.0464, 0.905], ["O", 0.4957, 0.5007, 0.6471], ["La", 0.1053, 0.2441, 0.8578], ["O", 0.5115, 0.4812, 0.8614], ["La", 0.9244, 0.7372, 0.873], ["O", 0.327, 0.1488, 0.648], ["Sc", 0.8525, 0.5439, 0.9366], ["O", 0.7407, 0.605, 0.9091], ["O", 0.5108, 0.6842, 0.6967], ["Sc", 0.2753, 0.8478, 0.7808], ["Sc", 0.6449, 0.568, 0.8247], ["O", 0.7574, 0.8895, 0.7545], ["O", 0.9226, 0.4893, 0.7132], ["O", 0.8105, 0.6569, 0.9634], ["Sc", 0.043, 0.4807, 0.7452], ["O", 0.0164, 0.0534, 0.8058], ["O", 0.3281, 0.6815, 0.9597], ["Sc", 0.6591, 0.6766, 0.9403], ["O", 0.3055, 0.9758, 0.9165], ["O", 0.1527, 0.8378, 0.9648], ["La", 0.9769, 0.7419, 0.6825], ["O", 0.701, 0.3437, 0.9232], ["Sc", 0.1714, 0.712, 0.9373], ["Sc", 0.0958, 0.2117, 0.7782], ["O", 0.384, 0.8499, 0.7022], ["O", 0.0245, 0.016, 0.963], ["O", 0.5514, 0.3899, 0.7408], ["O", 0.1331, 0.359, 0.8096], ["O", 0.5101, 0.0031, 0.9583], ["O", 0.0978, 0.8552, 0.791], ["Sc", 0.8422, 0.9359, 0.8339], ["O", 0.1594, 0.9807, 0.6941], ["O", 0.16, 0.8229, 0.6486], ["O", 0.8216, 0.1428, 0.6431]]}, "structure_after_r2scan": {"lattice_angstrom": [[9.567, 5.524, 0.0], [-9.567, 5.524, 0.0], [0.0, 0.0, 46.285]], "sites_fractional": [["Ga", 0.997, 0.4937, 0.609], ["Ga", 0.165, 0.8284, 0.6085], ["Ga", 0.9992, 0.9957, 0.605], ["Ga", 0.1666, 0.3276, 0.6054], ["Ga", 0.3312, 0.6634, 0.6061], ["Ga", 0.3321, 0.1622, 0.607], ["Ga", 0.4977, 0.4972, 0.6058], ["Ga", 0.6644, 0.8323, 0.6042], ["Ga", 0.4983, 0.9969, 0.6063], ["Ga", 0.6649, 0.3316, 0.6065], ["Ga", 0.8333, 0.6657, 0.6054], ["Ga", 0.8312, 0.1636, 0.6045], ["N", 0.1628, 0.6616, 0.5936], ["N", 0.3307, 0.9956, 0.593], ["N", 0.167, 0.1621, 0.592], ["N", 0.3316, 0.4974, 0.5922], ["N", 0.4971, 0.8302, 0.5919], ["N", 0.4971, 0.3297, 0.5927], ["N", 0.6653, 0.665, 0.5919], ["N", 0.8328, 0.9968, 0.5915], ["N", 0.6636, 0.1641, 0.5921], ["N", 0.8337, 0.4978, 0.5931], ["N", 0.0018, 0.8309, 0.5923], ["N", 0.0002, 0.3307, 0.5926], ["Ga", 0.1655, 0.666, 0.5511], ["Ga", 0.3325, 0.9992, 0.5508], ["Ga", 0.1672, 0.1663, 0.55], ["Ga", 0.3333, 0.5, 0.5502], ["Ga", 0.4992, 0.8331, 0.5499], ["Ga", 0.4995, 0.3325, 0.5505], ["Ga", 0.6666, 0.6663, 0.55], ["Ga", 0.8335, 0.9998, 0.5496], ["Ga", 0.6657, 0.1663, 0.5502], ["Ga", 0.834, 0.4996, 0.5507], ["Ga", 0.001, 0.8331, 0.5503], ["Ga", 0.0004, 0.3339, 0.5504], ["N", 0.0, 0.5, 0.5363], ["N", 0.1667, 0.8333, 0.5363], ["N", 0.0, 0.0, 0.5363], ["N", 0.1667, 0.3333, 0.5363], ["N", 0.3333, 0.6667, 0.5363], ["N", 0.3333, 0.1667, 0.5363], ["N", 0.5, 0.5, 0.5363], ["N", 0.6667, 0.8333, 0.5363], ["N", 0.5, 0.0, 0.5363], ["N", 0.6667, 0.3333, 0.5363], ["N", 0.8333, 0.6667, 0.5363], ["N", 0.8333, 0.1667, 0.5363], ["Ga", 0.0, 0.5, 0.494], ["Ga", 0.1667, 0.8333, 0.494], ["Ga", 0.0, 0.0, 0.494], ["Ga", 0.1667, 0.3333, 0.494], ["Ga", 0.3333, 0.6667, 0.494], ["Ga", 0.3333, 0.1667, 0.494], ["Ga", 0.5, 0.5, 0.494], ["Ga", 0.6667, 0.8333, 0.494], ["Ga", 0.5, 0.0, 0.494], ["Ga", 0.6667, 0.3333, 0.494], ["Ga", 0.8333, 0.6667, 0.494], ["Ga", 0.8333, 0.1667, 0.494], ["N", 0.1667, 0.6667, 0.4801], ["N", 0.3333, 1.0, 0.4801], ["N", 0.1667, 0.1667, 0.4801], ["N", 0.3333, 0.5, 0.4801], ["N", 0.5, 0.8333, 0.4801], ["N", 0.5, 0.3333, 0.4801], ["N", 0.6667, 0.6667, 0.4801], ["N", 0.8333, 1.0, 0.4801], ["N", 0.6667, 0.1667, 0.4801], ["N", 0.8333, 0.5, 0.4801], ["N", 0.0, 0.8333, 0.4801], ["N", 1.0, 0.3333, 0.4801], ["Ga", 0.1667, 0.6667, 0.4379], ["Ga", 0.3333, 1.0, 0.4379], ["Ga", 0.1667, 0.1667, 0.4379], ["Ga", 0.3333, 0.5, 0.4379], ["Ga", 0.5, 0.8333, 0.4379], ["Ga", 0.5, 0.3333, 0.4379], ["Ga", 0.6667, 0.6667, 0.4379], ["Ga", 0.8333, 1.0, 0.4379], ["Ga", 0.6667, 0.1667, 0.4379], ["Ga", 0.8333, 0.5, 0.4379], ["Ga", 0.0, 0.8333, 0.4379], ["Ga", 1.0, 0.3333, 0.4379], ["N", 0.0, 0.5, 0.424], ["N", 0.1667, 0.8333, 0.424], ["N", 0.0, 0.0, 0.424], ["N", 0.1667, 0.3333, 0.424], ["N", 0.3333, 0.6667, 0.424], ["N", 0.3333, 0.1667, 0.424], ["N", 0.5, 0.5, 0.424], ["N", 0.6667, 0.8333, 0.424], ["N", 0.5, 0.0, 0.424], ["N", 0.6667, 0.3333, 0.424], ["N", 0.8333, 0.6667, 0.424], ["N", 0.8333, 0.1667, 0.424], ["Ga", 0.0, 0.5, 0.3817], ["Ga", 0.1667, 0.8333, 0.3817], ["Ga", 0.0, 0.0, 0.3817], ["Ga", 0.1667, 0.3333, 0.3817], ["Ga", 0.3333, 0.6667, 0.3817], ["Ga", 0.3333, 0.1667, 0.3817], ["Ga", 0.5, 0.5, 0.3817], ["Ga", 0.6667, 0.8333, 0.3817], ["Ga", 0.5, 0.0, 0.3817], ["Ga", 0.6667, 0.3333, 0.3817], ["Ga", 0.8333, 0.6667, 0.3817], ["Ga", 0.8333, 0.1667, 0.3817], ["N", 0.1667, 0.6667, 0.3679], ["N", 0.3333, 1.0, 0.3679], ["N", 0.1667, 0.1667, 0.3679], ["N", 0.3333, 0.5, 0.3679], ["N", 0.5, 0.8333, 0.3679], ["N", 0.5, 0.3333, 0.3679], ["N", 0.6667, 0.6667, 0.3679], ["N", 0.8333, 1.0, 0.3679], ["N", 0.6667, 0.1667, 0.3679], ["N", 0.8333, 0.5, 0.3679], ["N", 0.0, 0.8333, 0.3679], ["N", 1.0, 0.3333, 0.3679], ["H", 0.3333, 1.0, 0.3459], ["H", 0.1667, 0.1667, 0.3459], ["H", 0.3333, 0.5, 0.3459], ["H", 0.5, 0.8333, 0.3459], ["H", 0.6667, 0.6667, 0.3459], ["H", 0.6667, 0.1667, 0.3459], ["H", 0.8333, 0.5, 0.3459], ["H", 0.0, 0.8333, 0.3459], ["H", 1.0, 0.3333, 0.3459], ["Ga", 0.0052, 0.5039, 0.9982], ["Ga", 0.1655, 0.8344, 0.0035], ["Ga", 0.0017, 0.0017, 0.0018], ["Ga", 0.172, 0.3365, 0.0008], ["Ga", 0.3348, 0.6712, 0.9993], ["Ga", 0.3422, 0.1718, 0.9997], ["Ga", 0.4994, 0.5061, 0.9981], ["Ga", 0.6659, 0.8394, 0.9984], ["Ga", 0.498, 0.9998, 0.9975], ["Ga", 0.6692, 0.3361, 0.0071], ["Ga", 0.8327, 0.6715, 0.0018], ["Ga", 0.8402, 0.1695, 0.9956], ["N", 0.1675, 0.6671, 0.0145], ["N", 0.3372, 0.0035, 0.0144], ["N", 0.1739, 0.17, 0.0143], ["N", 0.3356, 0.5051, 0.0139], ["N", 0.5004, 0.8376, 0.0135], ["N", 0.5039, 0.3411, 0.0137], ["N", 0.6645, 0.6714, 0.0138], ["N", 0.8337, 0.0042, 0.013], ["N", 0.6707, 0.1678, 0.0117], ["N", 0.8373, 0.5031, 0.0139], ["N", 0.9981, 0.8346, 0.0157], ["N", 0.0014, 0.3355, 0.0126], ["Ga", 0.1672, 0.666, 0.0562], ["Ga", 0.3347, 0.0008, 0.0561], ["Ga", 0.1678, 0.1673, 0.0561], ["Ga", 0.3337, 0.5012, 0.0558], ["Ga", 0.4999, 0.8335, 0.0554], ["Ga", 0.4984, 0.3347, 0.0566], ["Ga", 0.6655, 0.6676, 0.0556], ["Ga", 0.8326, 0.0003, 0.0553], ["Ga", 0.6674, 0.164, 0.0557], ["Ga", 0.8361, 0.5022, 0.0567], ["Ga", 0.9996, 0.8338, 0.0571], ["Ga", 0.9997, 0.3332, 0.0551], ["N", 0.0, 0.5, 0.0699], ["N", 0.1667, 0.8333, 0.0699], ["N", 0.0, 0.0, 0.0699], ["N", 0.1667, 0.3333, 0.0699], ["N", 0.3333, 0.6667, 0.0699], ["N", 0.3333, 0.1667, 0.0699], ["N", 0.5, 0.5, 0.0699], ["N", 0.6667, 0.8333, 0.0699], ["N", 0.5, 0.0, 0.0699], ["N", 0.6667, 0.3333, 0.0699], ["N", 0.8333, 0.6667, 0.0699], ["N", 0.8333, 0.1667, 0.0699], ["Ga", 0.0, 0.5, 0.1122], ["Ga", 0.1667, 0.8333, 0.1122], ["Ga", 0.0, 0.0, 0.1122], ["Ga", 0.1667, 0.3333, 0.1122], ["Ga", 0.3333, 0.6667, 0.1122], ["Ga", 0.3333, 0.1667, 0.1122], ["Ga", 0.5, 0.5, 0.1122], ["Ga", 0.6667, 0.8333, 0.1122], ["Ga", 0.5, 0.0, 0.1122], ["Ga", 0.6667, 0.3333, 0.1122], ["Ga", 0.8333, 0.6667, 0.1122], ["Ga", 0.8333, 0.1667, 0.1122], ["N", 0.1667, 0.6667, 0.1261], ["N", 0.3333, 1.0, 0.1261], ["N", 0.1667, 0.1667, 0.1261], ["N", 0.3333, 0.5, 0.1261], ["N", 0.5, 0.8333, 0.1261], ["N", 0.5, 0.3333, 0.1261], ["N", 0.6667, 0.6667, 0.1261], ["N", 0.8333, 1.0, 0.1261], ["N", 0.6667, 0.1667, 0.1261], ["N", 0.8333, 0.5, 0.1261], ["N", 0.0, 0.8333, 0.1261], ["N", 1.0, 0.3333, 0.1261], ["Ga", 0.1667, 0.6667, 0.1683], ["Ga", 0.3333, 1.0, 0.1683], ["Ga", 0.1667, 0.1667, 0.1683], ["Ga", 0.3333, 0.5, 0.1683], ["Ga", 0.5, 0.8333, 0.1683], ["Ga", 0.5, 0.3333, 0.1683], ["Ga", 0.6667, 0.6667, 0.1683], ["Ga", 0.8333, 1.0, 0.1683], ["Ga", 0.6667, 0.1667, 0.1683], ["Ga", 0.8333, 0.5, 0.1683], ["Ga", 0.0, 0.8333, 0.1683], ["Ga", 1.0, 0.3333, 0.1683], ["N", 0.0, 0.5, 0.1822], ["N", 0.1667, 0.8333, 0.1822], ["N", 0.0, 0.0, 0.1822], ["N", 0.1667, 0.3333, 0.1822], ["N", 0.3333, 0.6667, 0.1822], ["N", 0.3333, 0.1667, 0.1822], ["N", 0.5, 0.5, 0.1822], ["N", 0.6667, 0.8333, 0.1822], ["N", 0.5, 0.0, 0.1822], ["N", 0.6667, 0.3333, 0.1822], ["N", 0.8333, 0.6667, 0.1822], ["N", 0.8333, 0.1667, 0.1822], ["Ga", 0.0, 0.5, 0.2245], ["Ga", 0.1667, 0.8333, 0.2245], ["Ga", 0.0, 0.0, 0.2245], ["Ga", 0.1667, 0.3333, 0.2245], ["Ga", 0.3333, 0.6667, 0.2245], ["Ga", 0.3333, 0.1667, 0.2245], ["Ga", 0.5, 0.5, 0.2245], ["Ga", 0.6667, 0.8333, 0.2245], ["Ga", 0.5, 0.0, 0.2245], ["Ga", 0.6667, 0.3333, 0.2245], ["Ga", 0.8333, 0.6667, 0.2245], ["Ga", 0.8333, 0.1667, 0.2245], ["N", 0.1667, 0.6667, 0.2383], ["N", 0.3333, 1.0, 0.2383], ["N", 0.1667, 0.1667, 0.2383], ["N", 0.3333, 0.5, 0.2383], ["N", 0.5, 0.8333, 0.2383], ["N", 0.5, 0.3333, 0.2383], ["N", 0.6667, 0.6667, 0.2383], ["N", 0.8333, 1.0, 0.2383], ["N", 0.6667, 0.1667, 0.2383], ["N", 0.8333, 0.5, 0.2383], ["N", 0.0, 0.8333, 0.2383], ["N", 1.0, 0.3333, 0.2383], ["H", 0.3333, 1.0, 0.2603], ["H", 0.1667, 0.1667, 0.2603], ["H", 0.3333, 0.5, 0.2603], ["H", 0.5, 0.8333, 0.2603], ["H", 0.6667, 0.6667, 0.2603], ["H", 0.6667, 0.1667, 0.2603], ["H", 0.8333, 0.5, 0.2603], ["H", 0.0, 0.8333, 0.2603], ["H", 1.0, 0.3333, 0.2603], ["O", 0.9926, 0.4686, 0.6489], ["Sc", 0.6806, 0.7204, 0.7263], ["O", 0.4649, 0.2123, 0.8859], ["O", 0.0076, 0.6512, 0.9092], ["O", 0.6215, 0.1926, 0.7598], ["O", 0.2662, 0.1796, 0.8471], ["O", 0.5624, 0.374, 0.8046], ["O", 0.2257, 0.4888, 0.7264], ["O", 0.7048, 0.0542, 0.7067], ["O", 0.9492, 0.2467, 0.7575], ["O", 0.8315, 0.6859, 0.6447], ["O", 0.7655, 0.521, 0.8521], ["O", 0.1957, 0.8828, 0.8576], ["Sc", 0.4954, 0.1331, 0.9263], ["Sc", 0.282, 0.7542, 0.8629], ["Sc", 0.1591, 0.9927, 0.8231], ["O", 0.5047, 0.1434, 0.6957], ["O", 0.1814, 0.3157, 0.6451], ["Sc", 0.8728, 0.0725, 0.7295], ["O", 0.285, 0.264, 0.7645], ["O", 0.1848, 0.3349, 0.9614], ["Sc", 0.0446, 0.1772, 0.9395], ["O", 0.6914, 0.9798, 0.8144], ["O", 0.5252, 0.6871, 0.91], ["Sc", 0.1532, 0.1498, 0.6694], ["Sc", 0.5984, 0.8091, 0.7858], ["Sc", 0.3768, 0.4277, 0.7378], ["Sc", 0.5219, 0.0348, 0.729], ["O", 0.661, 0.3279, 0.646], ["O", 0.2809, 0.5534, 0.8601], ["O", 0.8391, 0.6941, 0.7455], ["Sc", 0.628, 0.4269, 0.8846], ["La", 0.775, 0.2517, 0.7955], ["O", 0.148, 0.1105, 0.9113], ["La", 0.5078, 0.3433, 0.6793], ["O", 0.7034, 0.5668, 0.6978], ["O", 0.0314, 0.0425, 0.748], ["Sc", 0.369, 0.7053, 0.7333], ["O", 0.0681, 0.3135, 0.9054], ["Sc", 0.3333, 0.9859, 0.6707], ["O", 0.8672, 0.1752, 0.9555], ["Sc", 0.2847, 0.5587, 0.8175], ["O", 0.7201, 0.7609, 0.8582], ["La", 0.3004, 0.505, 0.9252], ["O", 0.191, 0.6776, 0.7544], ["O", 0.988, 0.1566, 0.6924], ["Sc", 0.463, 0.2291, 0.7715], ["Sc", 0.2159, 0.0948, 0.7307], ["O", 0.0096, 0.9661, 0.8575], ["Sc", 0.7661, 0.4931, 0.7387], ["O", 0.3031, 0.7235, 0.9071], ["Sc", 0.5136, 0.6691, 0.8652], ["Sc", 0.8392, 0.003, 0.6663], ["O", 0.8765, 0.4591, 0.7706], ["Sc", 0.6363, 0.0308, 0.8546], ["O", 0.4942, 0.6404, 0.8165], ["O", 0.8127, 0.847, 0.6945], ["O", 0.4947, 0.6338, 0.7538], ["O", 0.0041, 0.5257, 0.9587], ["La", 0.7818, 0.2725, 0.6768], ["O", 0.6492, 0.8358, 0.9585], ["O", 0.4828, 0.8376, 0.8602], ["O", 0.6598, 0.8386, 0.6451], ["Sc", 0.4708, 0.2334, 0.8365], ["Sc", 0.5043, 0.8533, 0.9302], ["O", 0.7728, 0.7675, 0.8036], ["La", 0.1737, 0.4743, 0.6739], ["O", 0.4787, 0.9726, 0.6459], ["O", 0.4913, 0.5158, 0.9585], ["O", 0.3353, 0.6606, 0.6464], ["O", 0.3418, 0.0354, 0.7487], ["O", 0.29, 0.2756, 0.7043], ["Sc", 0.9237, 0.8581, 0.773], ["O", 0.4681, 0.8683, 0.7625], ["O", 0.2633, 0.7251, 0.8165], ["Sc", 0.6624, 0.6712, 0.6651], ["O", 0.3732, 0.1674, 0.9603], ["Sc", 0.2522, 0.0595, 0.883], ["O", 0.9955, 0.0014, 0.6451], ["O", 0.8466, 0.1124, 0.8632], ["O", 0.3654, 0.0826, 0.8069], ["O", 0.6344, 0.1953, 0.8396], ["Sc", 0.4856, 0.8173, 0.6684], ["La", 0.8254, 0.2327, 0.909], ["Sc", 0.1922, 0.0156, 0.9454], ["O", 0.6034, 0.0404, 0.9044], ["O", 0.5115, 0.5059, 0.6453], ["La", 0.0989, 0.2406, 0.8582], ["O", 0.509, 0.4739, 0.8602], ["La", 0.9211, 0.7344, 0.8728], ["O", 0.324, 0.1487, 0.6478], ["Sc", 0.8487, 0.5405, 0.9362], ["O", 0.7357, 0.5994, 0.9086], ["O", 0.5162, 0.6862, 0.6969], ["Sc", 0.2717, 0.8461, 0.7807], ["Sc", 0.6433, 0.5692, 0.8242], ["O", 0.7518, 0.8898, 0.754], ["O", 0.9203, 0.4777, 0.7128], ["O", 0.8071, 0.6542, 0.963], ["Sc", 0.0354, 0.4767, 0.7463], ["O", 0.0093, 0.051, 0.8063], ["O", 0.3258, 0.6816, 0.9595], ["Sc", 0.6545, 0.6724, 0.94], ["O", 0.299, 0.9716, 0.9162], ["O", 0.1499, 0.8369, 0.9646], ["La", 0.977, 0.7483, 0.6825], ["O", 0.698, 0.3399, 0.9225], ["Sc", 0.1677, 0.7113, 0.9371], ["Sc", 0.0903, 0.212, 0.7795], ["O", 0.3811, 0.8501, 0.7017], ["O", 0.0216, 0.0141, 0.9628], ["O", 0.5452, 0.3936, 0.7398], ["O", 0.1282, 0.3579, 0.8107], ["O", 0.5064, 0.0012, 0.958], ["O", 0.0962, 0.8597, 0.7895], ["Sc", 0.8356, 0.9351, 0.8342], ["O", 0.1629, 0.985, 0.6942], ["O", 0.1632, 0.8264, 0.6486], ["O", 0.8172, 0.146, 0.6438]]}, "definitions": "The barrier for holes is the channel's valence edge less the insulator's, and that for electrons is the insulator's conduction edge less the channel's. By our own rule, the glass's valence edge passes over one filled level for every 20 anions, which in oxides usually puts it 0.2 to 0.7 eV under the highest, and with nitrogen can put it further. Its conduction edge passes over up to as many empty levels that are spread over fewer than ten atoms.", "run_times": ["r²SCAN and HSE06 on the channel's crystal (4 atoms): 11 s on 16 vCPUs (Intel Xeon).", "melt, quench and vibrations of the glass with PET-MAD, 6 runs (100 atoms): 1,776 to 2,108 s each on 4 vCPUs (AMD EPYC).", "r²SCAN relaxation of the glass in the DFT code, 6 runs (100 atoms): 140 to 471 s each on 16 vCPUs (AMD EPYC, Intel Xeon).", "levels of the glass in the DFT code, once with HSE06 and twice with dielectric-dependent PBE0, 6 runs (100 atoms): 252 to 599 s each on 16 vCPUs (AMD EPYC, Intel Xeon).", "melt and quench of the insulator on the channel with PET-MAD, 10 runs (287 atoms): 689 to 2,045 s each on 16 vCPUs (AMD EPYC, Intel Xeon).", "r²SCAN relaxation of the stack in the DFT code, 10 runs (377 atoms): 352 to 1,118 s each on 16 vCPUs (AMD EPYC, Intel Xeon)."]}